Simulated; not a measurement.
{"formula": "BaSe3", "space_group": "P-42_1m", "property": "point defect", "of": {"defect": "Se vacancy", "site": ["Se", "4e", 0.1917, 0.6917, 0.4848]}, "method": {"name": "r²SCAN+rVV10 supercell at one k-point, searched from several starting structures in PBEsol, corrected for its size, and set against HSE06's band edges", "program": "VASP 6.6.1, with our DFT code for the band edges and the permittivity, and pydefect 0.10.1 for the correction", "known_error": "Seven anion vacancies' levels were 0.6 eV from measured ones on average; formation energies were 0.5 eV off for Schottky and Frenkel pairs, nearly all in halides, and a like calculation of neutral oxygen vacancies was 0.8 eV off."}, "notes": ["The remaining notes are on the crystal's structure and ground state.", "The gap in r²SCAN+rVV10 is typically 20 to 30% too narrow, by our tests."], "caution": "Some of these results are doubtful; see the notes after them.", "values": {"host_band_gap_eV": 1.91, "stable_charges": [0], "further_charges_may_be_stable": true, "transition_levels": [], "formation_energy_with_fermi_level_at_valence_band_top_eV": {"0": 0.82}, "formation_energy_with_fermi_level_in_mid_gap_eV": 0.82, "growth_for_these_energies": {"favours_the_defect": "most", "chemical_potentials_from_elements_at_0_K_eV": {"Se": -0.14}, "in_equilibrium_with": ["solid BaSe from the Materials Project"]}, "opposite_growth": {"chemical_potentials_from_elements_at_0_K_eV": {"Se": 0.0}, "in_equilibrium_with": ["elemental Se"], "adds_to_formation_energy_eV": 0.14}}, "structure": {"cell": {"a": 7.297, "c": 4.233}, "sites": [["Ba", "2a", 0, 0, 0], ["Se", "2c", 0, 0.5, 0.1713], ["Se", "4e", 0.1917, 0.6917, 0.4848]], "relaxed_in": "r²SCAN+rVV10", "starting_structure": "a measured one from the Crystallography Open Database"}, "ground_state": {"method": "r²SCAN+rVV10", "program": "our DFT code", "energy_above_hull_meV_per_atom": 0, "magnetic_order": "none"}, "notes_on_the_results": {"notes": ["Charges from +2 to −2 were calculated, in a supercell of 48 atoms whose images lie 10.3 Å apart. There, at one mean-value k-point, away from Γ, VASP relaxed eight defect structures with PBEsol, and then, with r²SCAN+rVV10, the best at each charge that the defect held. A relaxation stops, often at its first step in the second functional, once it is predicted to gain under 4 meV more in the first or 8 meV in the second, and that gain is counted. One that runs out of steps may have up to 50 meV left. The size correction (after Kumagai and Oba) uses a static permittivity of 12.3 to 13.9 by axis. Of two sites it is on the one that is lowest at a charge of 0, by 0.12 eV in PBEsol. Its other charges were started only there, and on another site its levels may differ.", "Aligned by the mean electrostatic potential, HSE06's valence-band top lies 0.35 eV below r²SCAN+rVV10's, and its conduction-band bottom 0.29 eV above r²SCAN+rVV10's, whose gap is 1.28 eV with the supercell's settings. Unless it is said below, a deep level stays put while those edges move, so its depth changes by that edge's shift.", "At a charge of 0, its nearest Se (at first 2.38 Å away) moves about 0.15 Å inwards. At a charge of +1, with one unpaired electron and 49% of the atoms' spin on two Se, its nearest Se (at first 2.38 Å away) moves about 0.1 Å inwards.", "At a charge of +1 the defect can capture an electron from the conduction-band bottom, which frees 1.63 eV. Its luminescence isn't settled, since its level (+1/0) turns on whether one of its orbitals moves with a band edge, which is in doubt, so these numbers are only for information. The atoms then move, by 2.6 amu^½ Å in mass-weighted distance, and give 0.19 eV to phonons, so the emission peaks at 1.44 eV. Of that relaxation, 0.09 eV is the correction for the cell's size, mostly for the ions' polarisation beyond it. The motion and its forces are only those within the cell. By the forces that set off that motion, the phonons' mean energy is 18 meV, and so the Huang–Rhys factor is 10. That makes the band 0.14 eV wide at half its height in the cold, and 0.24 eV at 300 K. The two states' parabolas cross 2.8 eV up, which is the classical barrier to capture without light. Any error in HSE06's gap passes into these energies.", "The energy at a charge of +1 turns on whether one of its orbitals shifts with a band edge from r²SCAN to HSE06, so neither that nor its levels are settled. A separate search, for the crystal's doping limits, found this defect lower, with a formation energy at the valence-band top of 2.37 eV at a charge of −1 and 3.83 eV at −2, though perhaps on another site. So a stable charge or a level may be missing or wrong here. Whether a charge more positive than 0 is stable isn't known, since that turns on an energy that this method can't give.", "These numbers aren't settled, and are only for information. With the Fermi level at the valence-band top, the formation energy came out at 1.19 eV at a charge of +2 and 0.54 eV at +1. Counted from the valence-band top, the runs put the level (+1/0) at 0.29 eV.", "The remaining notes are on the crystal's structure and ground state.", "Learned potentials relaxed some other structures of this formula and put them higher, and DFT didn't calculate them, so one may still be lower."]}, "run_times": {"this_property": ["Our DFT code, r²SCAN single point, 2 runs (8 atoms): 6 s (48 k-points) and 14 s (160 k-points) on 4 vCPUs (Intel Xeon 6975P-C).", "Our DFT code, r²SCAN single point with band energies, 5 runs (8 atoms): from 6 s (48 k-points, bands at 6 k-points) to 34 s (48 k-points, bands at 47 k-points) on 4 vCPUs, summing to 68 s.", "Our DFT code, HSE06 single point with band energies (8 atoms, 64 k-points, bands at 1 k-point): 53 s on 16 vCPUs (AMD EPYC).", "Our DFT code, r²SCAN DFPT Γ-point phonons, permittivity and Born charges with their ground state (8 atoms, 90 k-points, further k-points of its own for the field's response): 52 s on 16 vCPUs (AMD EPYC).", "pydefect, finite-size charge corrections, 9 runs: 2 to 3 s each on 4 vCPUs (AMD EPYC), summing to 24 s.", "Its runs, timed or not, include those on the perfect crystal, and any on an element, but not those behind its hull of competing phases."]}}